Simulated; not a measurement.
{"formula": "LiBeBO3", "space_group": "P-1", "property": "Seebeck coefficient against doping and temperature", "of": {"carriers": "holes"}, "method": {"name": "Boltzmann equation at a constant relaxation time, on r²SCAN's bands with spin–orbit coupling", "program": "The DFT code and BoltzTraP2 26.3.1", "known_error": "In our only tests with gaps over 1 eV in r²SCAN, on three oxides and TiCoSb, whose gaps reach 2.2 eV, it fell short of all 14 measured coefficients, typically by a third."}, "notes": ["BoltzTraP2 interpolated the bands from 513 k-points that symmetry leaves distinct, and misses further points near the edges by about 1 meV.", "Each mass is that of one parabolic band with as many holes and the same conductivity or Seebeck coefficient.", "The values without an axis are for grains of all orientations side by side. In so low a symmetry the axes are the conductivity's principal ones, which are found anew at each doping and temperature.", "While one sign of carrier conducts, the coefficient depends on how the relaxation time changes with energy, and not on its length. The second set of values has scattering in proportion to the density of states, which in doped crystals missed measurements by more, nearly always falling short, and sometimes had the wrong sign.", "Doping only moves the Fermi level in the static crystal's bands, which is crude at 10²¹ per cm³. Phonon drag and polarons are left out, and whether the crystal can be so doped or so heated isn't calculated.", "The remaining notes are on the crystal's structure and ground state.", "The gap in r²SCAN is typically 20 to 30% too narrow, by our tests."], "caution": "Some of these results are doubtful; see the notes after them.", "values": {"net_doping_per_cm3": [1e+18, 1e+19, 1e+20, 1e+21], "seebeck_coefficient_microvolt_per_K": {"300 K": [787, 588, 390, 196], "600 K": [841, 643, 445, 246], "900 K": [872, 674, 476, 277]}, "seebeck_coefficient_with_scattering_by_density_of_states_microvolt_per_K": {"300 K": [742, 544, 346, 160], "600 K": [818, 620, 421, 225], "900 K": [856, 658, 460, 262]}, "seebeck_coefficient_by_axis_microvolt_per_K": {"best conducting": {"300 K": [788, 590, 392, 198], "600 K": [840, 642, 443, 244], "900 K": [866, 668, 469, 270]}, "second": {"300 K": [772, 573, 375, 181], "600 K": [837, 638, 440, 243], "900 K": [881, 683, 485, 288]}, "third": {"300 K": [811, 612, 414, 216], "600 K": [856, 658, 459, 260], "900 K": [892, 694, 495, 297]}}, "conductivity_over_relaxation_time_1e18_per_ohm_m_s": {"300 K": [0.0052, 0.052, 0.52, 4.9], "600 K": [0.0038, 0.038, 0.38, 3.6], "900 K": [0.0029, 0.029, 0.29, 2.8]}, "conductivity_over_relaxation_time_by_axis_1e18_per_ohm_m_s": {"best conducting": {"300 K": [0.01, 0.1, 1.0, 9.9], "600 K": [0.0076, 0.076, 0.76, 7.3], "900 K": [0.0057, 0.057, 0.57, 5.5]}, "second": {"300 K": [0.0036, 0.036, 0.35, 3.2], "600 K": [0.0024, 0.024, 0.24, 2.2], "900 K": [0.0018, 0.018, 0.18, 1.8]}, "third": {"300 K": [0.0017, 0.017, 0.17, 1.7], "600 K": [0.0014, 0.014, 0.14, 1.4], "900 K": [0.0012, 0.012, 0.12, 1.1]}}, "fermi_level_below_the_valence_band_top_eV": {"300 K": [-0.18, -0.12, -0.06, 0.01], "600 K": [-0.41, -0.29, -0.17, -0.05], "900 K": [-0.66, -0.48, -0.3, -0.12]}, "conductivity_mass_in_electron_masses": {"300 K": [5.4, 5.4, 5.4, 5.7], "600 K": [7.4, 7.4, 7.5, 7.8], "900 K": [9.7, 9.7, 9.7, 10]}, "seebeck_mass_in_electron_masses": {"300 K": [9.7, 9.7, 9.7, 9.3], "600 K": [7.4, 7.4, 7.4, 7.1], "900 K": [6.3, 6.3, 6.3, 6.1]}, "highest_power_factor_over_relaxation_time_1e10_W_per_m_K2_s": {"300 K": 19, "600 K": 22, "900 K": 21}, "doping_at_that_power_factor_per_cm3": {"300 K": 1e+21, "600 K": 1e+21, "900 K": 1e+21}, "seebeck_coefficient_at_that_power_factor_microvolt_per_K": {"300 K": 196, "600 K": 246, "900 K": 277}, "gap_of_these_bands_eV": 6.98}, "structure": {"cell": {"a": 4.605, "b": 4.667, "c": 5.851, "alpha": 68.27, "beta": 72.17, "gamma": 61.12}, "sites": [["Li", "2i", 0.2441, 0.1299, 0.1617], ["Be", "2i", 0.142, 0.2733, 0.6568], ["B", "2i", 0.4293, 0.598, 0.7313], ["O", "2i", 0.1692, 0.9016, 0.7404], ["O", "2i", 0.2434, 0.4224, 0.3398], ["O", "2i", 0.3755, 0.3108, 0.7927]], "relaxed_in": "r²SCAN", "starting_structure": "a measured one from the Crystallography Open Database"}, "ground_state": {"method": "r²SCAN", "program": "dft", "energy_above_hull_meV_per_atom": 10, "magnetic_order": "none"}, "notes_on_the_results": {"notes": ["The holes are so heavy that they may hop rather than move in bands, which the calculation assumes.", "The bands have a gap of 6.98 eV, against a gap of 6.98 eV without spin–orbit coupling.", "Within 0.3 eV of their top, the valence bands have maxima at the zone-boundary point k = (0.5, 0, 0.5) (one valley), at a point near k = (−0.33, 0.15, 0.28) (2 valleys, 0.22 eV lower), at the zone-boundary point k = (0.5, 0.5, 0) (one valley, 0.26 eV lower) and at a point near k = (0.17, 0.35, 0.61) (2 valleys, 0.26 eV lower). Here k is in the reciprocal axes of the conventional cell. Valleys with a barrier of under 15 meV between them count as one.", "The highest power factor is sought among the dopings of 10¹⁷ to 10²¹ per cm³ that give the coefficient the carriers' own sign, and leave the Fermi level within 0.5 eV of the gap. At 300, 600 and 900 K it is still rising at one of those limits."]}, "run_times": {"this_property": ["r²SCAN+SOC single point with band energies, 3 runs (12 atoms, 100 k-points): from 13 s (bands at 90 k-points) to 27 s (bands at 267 k-points) on 16 vCPUs (Intel Xeon), summing to 62 s.", "BoltzTraP2, band interpolation and Boltzmann transport (12 atoms, 9 bands, 513 irreducible k-points): 13 s on 4 vCPUs (AMD EPYC).", "BoltzTraP2, band interpolation and search for valleys (12 atoms, 9 bands, 513 irreducible k-points): 10 s on 4 vCPUs (AMD EPYC).", "Together these used 18 vCPU-minutes."]}}